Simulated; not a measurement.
{"formula": "Bi2Se3", "space_group": "R-3m", "property": "barrier to an ion's migration", "of": {"ion": "Bi", "charge": 3, "mechanism": "vacancy", "path": "the easiest"}, "method": {"name": "r²SCAN+rVV10 in a supercell, on paths from nudged elastic bands in the learned potential PET-MAD", "program": "The DFT code, with UPET 0.3.1 and ASE 3.30 for the paths"}, "notes": ["The barrier is the least energy, above the lowest form of one isolated vacancy, at which the hops that were found join into an endless path. The energy to make the vacancy, its binding to other defects, and zero-point motion are left out.", "The supercell has 80 atoms and repeats every 13.7 Å, with the crystal's lattice held. The vacancy is made by removing Bi³⁺, against a uniform background charge, so no polaron goes with it. A real vacancy may take a lower charge than that.", "The potential's own values and the size corrections come from structures that the learned potential PET-MAD relaxed and DFT didn't. The potential was trained on r²SCAN, and has no notion of charge.", "Each energy has its own size correction, for the strain between the defect and its periodic copies, which the potential finds in a cell of 320 atoms. By a sum over point charges, the charge's interaction with its copies makes the barrier too high by about 0.7 eV divided by the static permittivity, which wasn't calculated.", "The search follows a limited number of forms and hops, and can miss a lower path.", "Fixed settings of the search for hops, unless a run says otherwise: BFGS relaxes the defect's forms to 0.015 eV/Å or for 150 steps, whichever comes first. A band starts with 5 to 9 images between its ends, and has springs of 1 eV/Å² and the improved tangent. FIRE moves it to 0.3 eV/Å or for 25 steps, and then, with its top image climbing and looser limits for the others, to 0.04 eV/Å or for 80 steps. A band that passes a resting place is split there. A top image that hasn't settled is then moved on its own, by BFGS. A hop is given up if its ends relax to other places, if over 0.12 eV/Å is left on its top image, or if an atom jumps over 2.2 Å between images. In a larger cell BFGS relaxes each form and saddle to 0.01 eV/Å or for 110 steps, with a saddle kept from moving along its band. Any band still running 120 minutes into the search is stopped, and so is any relaxation at 180 minutes.", "Fixed settings of DFT's correction of a hop: it takes up to 10 quasi-Newton steps, which start from the potential's force constants and move no atom over 0.2 Å. They end once the next is predicted to change the energy by under 0.02 eV, or 0.06 after the last that is allowed, and that change is added. A saddle whose first forces reach 0.15 eV/Å (rms) is also tested by a step off it, if any step is left.", "The values leave out spin–orbit coupling.", "The remaining notes are on the crystal's structure and ground state.", "Without spin–orbit coupling, the gap in r²SCAN+rVV10 of a compound of Pb, Bi or Po can be far wider than the real one, as it is in PbTe and Bi₂Te₃.", "With spin–orbit coupling a gap in r²SCAN+rVV10 is usually too narrow, so it needn't be nearer the real one than the gap without."], "caution": "Some of these results are doubtful; see the notes after them.", "structure": {"cell": {"a": 4.144, "c": 29.347}, "sites": [["Bi", "6c", 0, 0, 0.3992], ["Se", "3a", 0, 0, 0], ["Se", "6c", 0, 0, 0.2145]], "relaxed_in": "r²SCAN+rVV10", "starting_structure": "a measured one from the Crystallography Open Database"}, "values": {"barrier_eV": 1.35, "path_crosses_the_crystal": "in the ab plane", "hops_calculated_in_DFT": [{"between": "two Bi sites", "length_Å": 4.14, "direction": "along a", "saddle_above_the_lowest_form_eV": 1.35}], "neighbours_of_the_moving_ion": {"at_the_limiting_saddle": "4 Se at 2.64 to 2.90 Å and 1 Bi at 3.45 Å", "nearest_other_atom_there": "Se at 3.92 Å", "nearest_Se_there_had_they_not_moved": "1.92 to 3.01 Å", "nearest_Se_when_it_is_on_its_lattice_site": "6 at 2.85 to 3.08 Å"}, "size_correction_in_the_barrier_eV": 0.03, "by_the_learned_potential_alone": {"barrier_eV": 1.32, "energies_along_the_limiting_hop_without_size_correction_eV": [0.0, 0.22, 1.0, 1.27, 1.28, 1.27, 0.97, 0.22, 0.0], "limiting_hop_bows_by_Å": 0.7}}, "ground_state": {"method": "r²SCAN+rVV10", "program": "dft", "energy_above_hull_meV_per_atom": 0, "magnetic_order": "none"}, "notes_on_the_results": {"notes": ["On the potential's vacancy and saddle, r²SCAN+rVV10 found forces of 0.12 eV/Å (rms). Relaxing them in r²SCAN+rVV10 moved atoms by up to 0.10 Å. That took 1 step for the vacancy and 1 step for the saddle.", "Joining hops into one network in all three directions takes 1.88 eV, by a calculation that rests partly on structures which only the potential relaxed.", "To the potential this lattice is squeezed, with a mean pressure of 0.8 GPa, which can shift its own values.", "In the supercell the potential has 1.28 eV for the saddle that limits its own easiest path, and on the same structures, with no atom moved, a second potential, PET-OMat, has 1.26 eV."]}, "run_times": {"this_property": ["The learned potential PET-MAD, relaxations and nudged elastic bands for a vacancy's hops (79 atoms, at least 4 paths, minima and saddles relaxed again with 319 atoms): 8.8 min on 16 vCPUs (AMD EPYC).", "The learned potential PET-MAD, finite-difference Hessian to precondition DFT's steps, 2 runs (79 atoms): 93 to 96 s each on 4 vCPUs (AMD EPYC).", "r²SCAN+rVV10 single point, 4 runs (79 atoms, 4 k-points, charged cell): 68 s to 2.8 min each on 16 vCPUs, summing to 7.0 min.", "Together these used 4.4 vCPU-hours."]}}